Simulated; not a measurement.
{"formula": "Ca2SnI6", "space_group": "P-31m", "property": "effective masses", "method": {"name": "r²SCAN+rVV10 without spin–orbit coupling or phonons, as the bare bands' conductivity masses, averaged over each edge's carriers at 300 K", "program": "The DFT code and BoltzTraP2 26.3.1", "known_error": "In our tests against HSE06 with spin–orbit coupling, r²SCAN's mean masses were 8% off for the electrons of 12 semiconductors and 13% off for the holes of nine, which were mostly too light."}, "notes": ["A carrier's mass is the harmonic mean over directions.", "The distance to the next band is the least at one k-point, among the states within 0.1 eV of the edge.", "Spin–orbit coupling on its heavy atoms can change the masses markedly.", "The remaining notes are on the crystal's structure and ground state.", "The gap of a halide in r²SCAN+rVV10 is typically 25 to 35% too narrow, by our tests.", "With spin–orbit coupling a gap in r²SCAN+rVV10 is usually too narrow, so it needn't be nearer the real one than the gap without."], "structure": {"cell": {"a": 7.774, "c": 6.957}, "sites": [["Ca", "2c", "1/3", "2/3", 0], ["Sn", "1a", 0, 0, 0], ["I", "6k", 0.3384, 0, 0.2565]], "relaxed_in": "r²SCAN+rVV10", "starting_structure": "a calculated one from the Alexandria database"}, "values": {"electron_mass_mₑ": 1.2, "electron_masses_by_direction_mₑ": {"in the ab plane": 1.3, "along c": 1.1}, "electron_density_of_states_mass_mₑ": 2.2, "effective_density_of_conduction_states_at_300_K_per_cm3": 8.1e+19, "conduction_bottom_at": "A", "distance_to_the_next_conduction_band_eV": 0.0, "hole_mass_mₑ": 1.1, "hole_masses_by_direction_mₑ": {"in the ab plane": 1.4, "along c": 0.76}, "hole_density_of_states_mass_mₑ": 1.1, "effective_density_of_valence_states_at_300_K_per_cm3": 3e+19, "valence_top_at": "A", "distance_to_the_next_valence_band_eV": 1.09}, "ground_state": {"method": "r²SCAN+rVV10", "program": "dft", "energy_above_hull_meV_per_atom": 0, "magnetic_order": "none"}, "run_times": {"this_property": ["r²SCAN+rVV10 single point with band energies (9 atoms, 36 k-points, bands at 24 k-points): 22 s on 4 vCPUs (Intel Xeon).", "r²SCAN+rVV10 single point with band energies, 5 runs (9 atoms, 36 k-points): from 7 s (bands at 142 k-points) to 37 s (bands at 320 k-points) on 16 vCPUs, summing to 92 s.", "BoltzTraP2, band interpolation and Boltzmann transport (9 atoms, 4 bands, 654 irreducible k-points): 12 s on 4 vCPUs (AMD EPYC).", "Together these used 27 vCPU-minutes."]}}